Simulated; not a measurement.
{"formula": "C9H15GdO12", "space_group": "Cc", "property": "orbital make-up of the electronic states", "method": {"name": "r²SCAN+rVV10, with Löwdin's projections of the states", "program": "our DFT code", "known_error": "In our tests on 61 crystals, our DFT code and VASP agreed within 0.05 eV on a centre and 1 point on a share nine times in ten, but another choice of orbitals often changes a share by 10 to 60% of itself, and typically moves a centre by 0.1 eV, or by 0.3 for an early metal's d and 0.7 for a metal's p."}, "notes": ["Our DFT code projects the states on free atoms' orbitals, made orthogonal by Löwdin's method, and our own script averages over energy, so counts and shares are approximate.", "A shell's centre is the mean energy of the middle 80% of its filled states, over all its element's atoms, and its marks are the means around their 10% and 90% points. Its count includes its share of the bonds, so a formally empty shell has one too.", "What a shell has below the lowest energy that is counted, as in the 2s bands of N, O and F, is left out, so its count can be short.", "r²SCAN puts Gd's filled 4f states about 3 eV too high, and its empty ones too low.", "Energies are from the valence-band top, and states are counted down to −12 eV. A shell may have gaps between its marks, so its centre is a mean and needn't be a level. Weight in a distant band can pull a mark far out, and the centre too.", "The shares of the highest filled and the lowest empty state are means over any states that are degenerate with them. Those within 0.3 eV can differ, since a flatter band nearby can outweigh that state.", "The rest of the states lies in shells that aren't named, such as most elements' outer s, or in no orbital, as between the atoms. Most metals' empty p shells aren't projected on, so their neighbours' counts and shares take in part of that weight.", "The d shell of Gd is wide enough to take in part of the neighbours' states, so its weight in the filled states can be too high.", "These states are calculated without spin–orbit coupling, which would split Gd 4f.", "The remaining notes are on the crystal's structure and ground state.", "The gap in r²SCAN+rVV10 is typically 20 to 30% too narrow, by our tests.", "r²SCAN+rVV10 can choose the wrong magnetic order, or give one to a crystal that really has none."], "caution": "The crystal's structure or ground state is in some doubt; see the notes after the results.", "structure": {"cell": {"a": 11.049, "b": 17.7, "c": 7.022, "beta": 117.61}, "sites": [["Gd", "4a", 0.0006, 0.1679, -0.0012], ["H", "4a", 0.03, 0.0618, 0.3619], ["H", "4a", 0.1278, 0.2261, 0.723], ["H", "4a", 0.1552, 0.138, 0.7609], ["H", "4a", 0.1966, 0.1352, 0.47], ["H", "4a", 0.2385, 0.4914, 0.2981], ["H", "4a", 0.2423, 0.2168, 0.4515], ["H", "4a", 0.2824, 0.2481, 0.0891], ["H", "4a", 0.3543, 0.3985, 0.0473], ["H", "4a", 0.3435, 0.2913, 0.7369], ["H", "4a", 0.3795, 0.1103, 0.856], ["H", "4a", 0.3751, 0.4137, 0.7296], ["H", "4a", 0.3865, 0.1315, 0.356], ["H", "4a", 0.4295, 0.2208, 0.1396], ["H", "4a", 0.4355, 0.4695, 0.1838], ["H", "4a", 0.4628, 0.2323, 0.8178], ["C", "4a", 0.0667, 0.4407, 0.5834], ["C", "4a", 0.0699, 0.4227, 0.0885], ["C", "4a", 0.1346, 0.4917, 0.1693], ["C", "4a", 0.1347, 0.3661, 0.6564], ["C", "4a", 0.1471, 0.3504, 0.1778], ["C", "4a", 0.2224, 0.0091, 0.1615], ["C", "4a", 0.3663, 0.0104, 0.3394], ["C", "4a", 0.4325, 0.0577, 0.9208], ["C", "4a", 0.4361, 0.0781, 0.4219], ["O", "4a", 0.0647, 0.3071, 0.5792], ["O", "4a", 0.1003, 0.2911, 0.0678], ["O", "4a", 0.1528, 0.1853, 0.8306], ["O", "4a", 0.1638, 0.0706, 0.0864], ["O", "4a", 0.1673, 0.0551, 0.5944], ["O", "4a", 0.1696, 0.1802, 0.3795], ["O", "4a", 0.2548, 0.3532, 0.354], ["O", "4a", 0.2605, 0.364, 0.7905], ["O", "4a", 0.3786, 0.253, 0.19], ["O", "4a", 0.3968, 0.2587, 0.6889], ["O", "4a", 0.4211, 0.4153, 0.1903], ["O", "4a", 0.4543, 0.4306, 0.7126]], "relaxed_in": "r²SCAN+rVV10", "starting_structure": "a measured one from the Crystallography Open Database"}, "values": {"filled_shells": {"Gd 5d": {"electrons_per_atom": 1.1, "centre_eV": -4.1, "lower_mark_eV": -7.2, "upper_mark_eV": -1.4}, "Gd 4f": {"electrons_per_atom": 7.0, "centre_eV": -2.65, "lower_mark_eV": -2.9, "upper_mark_eV": -2.3}, "H 1s": {"electrons_per_atom": 0.4, "centre_eV": -6.59, "lower_mark_eV": -8.8, "upper_mark_eV": -3.2}, "C 2p": {"electrons_per_atom": 2.5, "centre_eV": -4.71, "lower_mark_eV": -9.5, "upper_mark_eV": -0.7}, "O 2p": {"electrons_per_atom": 4.9, "centre_eV": -3.48, "lower_mark_eV": -7.6, "upper_mark_eV": -0.7}}, "shares_within_0.3_eV_of_the_valence_band_top_percent": {"O 2p": 63, "C 2p": 35, "the rest": 1}, "shares_within_0.3_eV_of_the_conduction_band_bottom_percent": {"C 2p": 77, "O 2p": 16, "H 1s": 1, "Gd 5d": 1, "Gd 4f": 1, "the rest": 4}, "shares_of_the_highest_filled_state_percent": {"C 2p": 76, "O 2p": 23, "the rest": 1}, "shares_of_the_lowest_empty_state_percent": {"C 2p": 76, "O 2p": 16, "H 1s": 2, "Gd 5d": 1, "the rest": 4}, "other_spins_edge_below_the_valence_band_top_eV": 0.0, "other_spins_edge_above_the_conduction_band_bottom_eV": 0.0, "top_and_bottom_have_opposite_spins": true}, "ground_state": {"method": "r²SCAN+rVV10", "program": "our DFT code", "energy_above_hull_meV_per_atom": 69, "magnetic_order": "ferromagnetic", "kind_of_order_is_decided_in_this_method": false}, "notes_on_the_results": {"notes": ["The remaining notes are on the crystal's structure and ground state.", "The magnetic order is undecided, since the lowest states are too close to rank with confidence."]}, "run_times": {"this_property": ["Our DFT code, r²SCAN+rVV10 single point with density of states (74 atoms, 4×4×4 k-mesh, 9×9×9 k-mesh for the density of states, spin-polarised): 21 min on 16 vCPUs (AMD EPYC)."]}}